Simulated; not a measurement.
{"formula": "Cs8As2Te", "space_group": "Immm", "property": "effective masses", "method": {"name": "r²SCAN+rVV10 without spin–orbit coupling or phonons, as the bare bands' conductivity masses, averaged over each edge's carriers at 300 K", "program": "The DFT code and BoltzTraP2 26.3.1", "known_error": "In our tests against HSE06 with spin–orbit coupling, r²SCAN's mean masses were 8% off for the electrons of 12 semiconductors and 13% off for the holes of nine, which were mostly too light."}, "notes": ["A carrier's mass is the harmonic mean over directions.", "The distance to the next band is the least at one k-point, among the states within 0.1 eV of the edge.", "Coordinates of k are in the reciprocal axes of the conventional cell.", "The remaining notes are on the crystal's structure and ground state.", "Without spin–orbit coupling, a narrow gap in r²SCAN+rVV10 of a compound of Sb, Te, Hg or Tl can be too wide as well as too narrow."], "values": {"electron_mass_mₑ": 0.38, "electron_masses_by_direction_mₑ": {"along b": 0.33, "along a": 0.4, "along c": 0.43}, "electron_density_of_states_mass_mₑ": 0.36, "effective_density_of_conduction_states_at_300_K_per_cm3": 5.4e+18, "conduction_bottom_at": "Γ", "distance_to_the_next_conduction_band_eV": 0.83, "hole_mass_mₑ": 2.1, "hole_masses_by_direction_mₑ": {"along a": 1.3, "along b": 2.0, "along c": 7.3}, "hole_density_of_states_mass_mₑ": 3.4, "effective_density_of_valence_states_at_300_K_per_cm3": 1.6e+20, "valence_top_at": "near k = (0.45, 0, 0.93)", "distance_to_the_next_valence_band_eV": 0.0}, "structure": {"cell": {"a": 5.966, "b": 9.212, "c": 18.037}, "sites": [["Cs", "4g", 0, 0.2923, 0], ["Cs", "4i", 0, 0, 0.1663], ["Cs", "8l", 0, 0.2252, 0.3413], ["As", "4j", 0.5, 0, 0.3173], ["Te", "2b", 0, 0.5, 0.5]], "relaxed_in": "r²SCAN+rVV10", "starting_structure": "a calculated one from the Alexandria database"}, "ground_state": {"method": "r²SCAN+rVV10", "program": "dft", "energy_above_hull_meV_per_atom": 0, "magnetic_order": "none"}, "run_times": {"this_property": ["r²SCAN+rVV10 single point with band energies, 6 runs (11 atoms, 48 k-points): from 8 s (bands at 26 k-points) to 52 s (bands at 320 k-points) on 16 vCPUs (Intel Xeon), summing to 2.6 min.", "r²SCAN+rVV10 single point with band energies (11 atoms, 48 k-points, bands at 1 k-point): 9 s on 4 vCPUs (AMD EPYC).", "BoltzTraP2, band interpolation and Boltzmann transport (11 atoms, 7 bands, 435 irreducible k-points): 8 s on 4 vCPUs (AMD EPYC).", "Together these used 43 vCPU-minutes."]}}